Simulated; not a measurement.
{"series": "exchange with a surface group, as the face changes (reaction: H₂(g) + Cl* → H* + HCl(g); crystal: InP; cover of the other sites: none; other atom's group: H; at a surface In atom)", "what_changes": "the face", "about": "These values are gathered from the members' own records, and the series may have further members that aren't given here. A pair of members is compared in the methods that have both. The methods disagree on it if two put it in opposite orders, each by more than any stated margin, and it's otherwise too close to tell if one is within that margin. Signs are counted likewise. A percentage is null where the mean size is within the margin. Agreement between methods doesn't show that they're right.", "quantities": [{"quantity": "the largest rise on the whole way from the reactants to the products, any desorption included, in eV", "methods_and_checks": ["Plane-wave PAW DFT on slabs in the DFT code, with no zero-point terms. A learned potential proposed the structures, r²SCAN+rVV10 converged them, and any other method is a single point on those. This sort of step hasn't been checked against measurements. Where 17 of our saddles' energies from the gas were set against experiments, mostly for small molecules on silicon and metals, r²SCAN+rVV10 was off by 0.38 eV on average (70% of their mean size), and too low in 16. On the same structures the error was 0.30 eV (55%) in rev-vdW-DF2, 0.28 eV (51%) in RPBE. RPBE has no dispersion term, so can put a state that dispersion binds, as it does a large adsorbed molecule, far too high. The methods' agreement is therefore also counted without it."], "members": [{"member": "(001)-2×4 with mixed dimers", "r²SCAN+rVV10": 1.41, "HSE06-D3(BJ)": 1.43, "rev-vdW-DF2": 1.38, "RPBE": 1.5, "ωB97M-V": 1.6}, {"member": "(110)", "r²SCAN+rVV10": 1.38, "HSE06-D3(BJ)": 1.38, "rev-vdW-DF2": 1.29, "RPBE": 0.99, "ωB97M-V": 1.36}, {"member": "(111)A-2×2", "r²SCAN+rVV10": 1.43, "HSE06-D3(BJ)": 1.41, "rev-vdW-DF2": 1.35, "RPBE": 1.15, "ωB97M-V": 1.39}], "agreement": {"margin": 0.03, "all methods but RPBE": {"on_each_member's_sign": {"agree": 3, "disagree": 0}, "on_each_pair's_order": {"agree": 0, "disagree": 0, "too_close_to_tell": 3}}, "all methods": {"on_each_member's_sign": {"agree": 3, "disagree": 0}, "on_each_pair's_order": {"agree": 0, "disagree": 0, "too_close_to_tell": 3}}, "HSE06-D3(BJ) against r²SCAN+rVV10": {"on_each_member's_sign": {"agree": 3, "disagree": 0}, "on_each_pair's_order": {"agree": 0, "disagree": 0, "too_close_to_tell": 3}, "mean_difference": 0.0, "mean_absolute_difference_as_percent_of_the_mean_size": 0.9, "mean_absolute_difference_in_changes_between_members_as_percent_of_their_mean_size": 80.0}, "rev-vdW-DF2 against r²SCAN+rVV10": {"on_each_member's_sign": {"agree": 3, "disagree": 0}, "on_each_pair's_order": {"agree": 1, "disagree": 0, "too_close_to_tell": 2}, "mean_difference": -0.0667, "mean_absolute_difference_as_percent_of_the_mean_size": 4.7, "mean_absolute_difference_in_changes_between_members_as_percent_of_their_mean_size": 120.0}, "ωB97M-V against r²SCAN+rVV10": {"on_each_member's_sign": {"agree": 3, "disagree": 0}, "on_each_pair's_order": {"agree": 0, "disagree": 0, "too_close_to_tell": 3}, "mean_difference": 0.0433, "mean_absolute_difference_as_percent_of_the_mean_size": 5.9, "mean_absolute_difference_in_changes_between_members_as_percent_of_their_mean_size": 460.0}, "RPBE against r²SCAN+rVV10": {"on_each_member's_sign": {"agree": 3, "disagree": 0}, "on_each_pair's_order": {"agree": 1, "disagree": 0, "too_close_to_tell": 2}, "mean_difference": -0.193, "mean_absolute_difference_as_percent_of_the_mean_size": 18.0, "mean_absolute_difference_in_changes_between_members_as_percent_of_their_mean_size": 960.0}}}, {"quantity": "the adsorption energy, in eV", "methods_and_checks": ["Plane-wave PAW DFT on slabs in the DFT code, with no zero-point terms. A learned potential proposed the structures, r²SCAN+rVV10 converged them, and any other method is a single point on those. This sort of step hasn't been checked against measurements. Where 17 of our saddles' energies from the gas were set against experiments, mostly for small molecules on silicon and metals, r²SCAN+rVV10 was off by 0.38 eV on average (70% of their mean size), and too low in 16. On the same structures the error was 0.30 eV (55%) in rev-vdW-DF2, 0.28 eV (51%) in RPBE. RPBE has no dispersion term, so can put a state that dispersion binds, as it does a large adsorbed molecule, far too high. The methods' agreement is therefore also counted without it."], "members": [{"member": "(001)-2×4 with mixed dimers", "r²SCAN+rVV10": -0.07, "HSE06-D3(BJ)": -0.09, "rev-vdW-DF2": -0.06, "RPBE": 0.03, "ωB97M-V": -0.09}, {"member": "(110)", "note": "In its adsorbed state a bond of the surface's own has already changed.", "r²SCAN+rVV10": -0.14, "HSE06-D3(BJ)": -0.16, "rev-vdW-DF2": -0.1, "RPBE": 0.03, "ωB97M-V": -0.17}, {"member": "(111)A-2×2", "note": "In its adsorbed state a bond of the surface's own has already changed.", "r²SCAN+rVV10": -0.1, "HSE06-D3(BJ)": -0.12, "rev-vdW-DF2": -0.08, "RPBE": 0.02, "ωB97M-V": -0.12}], "agreement": {"margin": 0.03, "all methods but RPBE": {"on_each_member's_sign": {"agree": 3, "disagree": 0}, "on_each_pair's_order": {"agree": 1, "disagree": 0, "too_close_to_tell": 2}}, "all methods": {"on_each_member's_sign": {"agree": 0, "disagree": 0, "too_close_to_tell": 3}, "on_each_pair's_order": {"agree": 0, "disagree": 0, "too_close_to_tell": 3}}, "HSE06-D3(BJ) against r²SCAN+rVV10": {"on_each_member's_sign": {"agree": 3, "disagree": 0}, "on_each_pair's_order": {"agree": 2, "disagree": 0, "too_close_to_tell": 1}, "mean_difference": -0.02, "mean_absolute_difference_as_percent_of_the_mean_size": 19.4, "mean_absolute_difference_in_changes_between_members_as_percent_of_their_mean_size": 0.0}, "rev-vdW-DF2 against r²SCAN+rVV10": {"on_each_member's_sign": {"agree": 3, "disagree": 0}, "on_each_pair's_order": {"agree": 1, "disagree": 0, "too_close_to_tell": 2}, "mean_difference": 0.0233, "mean_absolute_difference_as_percent_of_the_mean_size": 22.6, "mean_absolute_difference_in_changes_between_members_as_percent_of_their_mean_size": 42.9}, "ωB97M-V against r²SCAN+rVV10": {"on_each_member's_sign": {"agree": 3, "disagree": 0}, "on_each_pair's_order": {"agree": 2, "disagree": 0, "too_close_to_tell": 1}, "mean_difference": -0.0233, "mean_absolute_difference_as_percent_of_the_mean_size": 22.6, "mean_absolute_difference_in_changes_between_members_as_percent_of_their_mean_size": 14.3}, "RPBE against r²SCAN+rVV10": {"on_each_member's_sign": {"agree": 0, "disagree": 0, "too_close_to_tell": 3}, "on_each_pair's_order": {"agree": 0, "disagree": 0, "too_close_to_tell": 3}, "mean_difference": 0.13, "mean_absolute_difference_as_percent_of_the_mean_size": 125.8, "mean_absolute_difference_in_changes_between_members_as_percent_of_their_mean_size": 100.0}}}, {"quantity": "the reaction energy, in eV", "methods_and_checks": ["Plane-wave PAW DFT on slabs in the DFT code, with no zero-point terms. A learned potential proposed the structures, r²SCAN+rVV10 converged them, and any other method is a single point on those. This sort of step hasn't been checked against measurements. Where 17 of our saddles' energies from the gas were set against experiments, mostly for small molecules on silicon and metals, r²SCAN+rVV10 was off by 0.38 eV on average (70% of their mean size), and too low in 16. On the same structures the error was 0.30 eV (55%) in rev-vdW-DF2, 0.28 eV (51%) in RPBE. RPBE has no dispersion term, so can put a state that dispersion binds, as it does a large adsorbed molecule, far too high. The methods' agreement is therefore also counted without it."], "members": [{"member": "(001)-2×4 with mixed dimers", "r²SCAN+rVV10": 1.24, "HSE06-D3(BJ)": 1.19, "rev-vdW-DF2": 1.19, "RPBE": 1.1, "ωB97M-V": 1.15}, {"member": "(110)", "r²SCAN+rVV10": 1.25, "HSE06-D3(BJ)": 1.22, "rev-vdW-DF2": 1.19, "RPBE": 0.99, "ωB97M-V": 1.19}, {"member": "(111)A-2×2", "r²SCAN+rVV10": 1.33, "HSE06-D3(BJ)": 1.3, "rev-vdW-DF2": 1.27, "RPBE": 1.15, "ωB97M-V": 1.27}], "agreement": {"margin": 0.03, "all methods but RPBE": {"on_each_member's_sign": {"agree": 3, "disagree": 0}, "on_each_pair's_order": {"agree": 2, "disagree": 0, "too_close_to_tell": 1}}, "all methods": {"on_each_member's_sign": {"agree": 3, "disagree": 0}, "on_each_pair's_order": {"agree": 2, "disagree": 1}}, "HSE06-D3(BJ) against r²SCAN+rVV10": {"on_each_member's_sign": {"agree": 3, "disagree": 0}, "on_each_pair's_order": {"agree": 2, "disagree": 0, "too_close_to_tell": 1}, "mean_difference": -0.0367, "mean_absolute_difference_as_percent_of_the_mean_size": 2.9, "mean_absolute_difference_in_changes_between_members_as_percent_of_their_mean_size": 22.2}, "rev-vdW-DF2 against r²SCAN+rVV10": {"on_each_member's_sign": {"agree": 3, "disagree": 0}, "on_each_pair's_order": {"agree": 2, "disagree": 0, "too_close_to_tell": 1}, "mean_difference": -0.0567, "mean_absolute_difference_as_percent_of_the_mean_size": 4.5, "mean_absolute_difference_in_changes_between_members_as_percent_of_their_mean_size": 11.1}, "ωB97M-V against r²SCAN+rVV10": {"on_each_member's_sign": {"agree": 3, "disagree": 0}, "on_each_pair's_order": {"agree": 2, "disagree": 0, "too_close_to_tell": 1}, "mean_difference": -0.07, "mean_absolute_difference_as_percent_of_the_mean_size": 5.5, "mean_absolute_difference_in_changes_between_members_as_percent_of_their_mean_size": 33.3}, "RPBE against r²SCAN+rVV10": {"on_each_member's_sign": {"agree": 3, "disagree": 0}, "on_each_pair's_order": {"agree": 2, "disagree": 0, "too_close_to_tell": 1}, "mean_difference": -0.193, "mean_absolute_difference_as_percent_of_the_mean_size": 15.2, "mean_absolute_difference_in_changes_between_members_as_percent_of_their_mean_size": 133.3}}}]}